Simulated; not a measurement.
{"formula": "PbPtF6", "space_group": "R-3m", "property": "Seebeck coefficient against doping and temperature", "of": {"carriers": "holes"}, "method": {"name": "Boltzmann equation at a constant relaxation time, on HSE06's bands with spin–orbit coupling, as our own script fitted them to its levels and r²SCAN's", "program": "The DFT code and BoltzTraP2 26.3.1", "known_error": "In our only tests with gaps over 1 eV in r²SCAN, on three oxides and TiCoSb, whose gaps reach 2.2 eV, it fell short of all 14 measured coefficients, typically by a third."}, "notes": ["BoltzTraP2 interpolated the bands from 140 k-points that symmetry leaves distinct, and misses further points near the edges by about 1 meV.", "Each mass is that of one parabolic band with as many holes and the same conductivity or Seebeck coefficient.", "The values without an axis are for grains of all orientations side by side.", "While one sign of carrier conducts, the coefficient depends on how the relaxation time changes with energy, and not on its length. The second set of values has scattering in proportion to the density of states, which in doped crystals missed measurements by more, nearly always falling short, and sometimes had the wrong sign.", "Doping only moves the Fermi level in the static crystal's bands, which is crude at 10²¹ per cm³. Phonon drag and polarons are left out, and whether the crystal can be so doped or so heated isn't calculated.", "The remaining notes are on the crystal's structure and ground state.", "A real form can lie above another if it is made at high pressure or temperature. DFT can also misrank two forms, as r²SCAN puts rutile above anatase, and hcp Co above bcc.", "In our tests on compounds of Rh, Ir, Pd, Pt or Au with oxygen or a halogen, the gap in r²SCAN was typically 30 to 50% narrower than HSE06's, which may itself be too wide.", "With spin–orbit coupling a gap in r²SCAN is usually too narrow, so it needn't be nearer the real one than the gap without."], "caution": "Some of these results are doubtful; see the notes after them.", "values": {"net_doping_per_cm3": [1e+18, 1e+19, 1e+20, 1e+21], "seebeck_coefficient_microvolt_per_K": {"300 K": [730, 532, 333, 135], "600 K": [776, 578, 379, 178], "900 K": [797, 599, 400, 198]}, "seebeck_coefficient_with_scattering_by_density_of_states_microvolt_per_K": {"300 K": [718, 519, 322, 127], "600 K": [762, 564, 365, 162], "900 K": [782, 584, 385, 182]}, "seebeck_coefficient_by_axis_microvolt_per_K": {"a": {"300 K": [729, 531, 332, 132], "600 K": [772, 573, 374, 173], "900 K": [792, 594, 395, 193]}, "c": {"300 K": [731, 532, 334, 136], "600 K": [778, 580, 381, 180], "900 K": [800, 601, 402, 201]}}, "conductivity_over_relaxation_time_1e18_per_ohm_m_s": {"300 K": [0.011, 0.11, 1.1, 11], "600 K": [0.0092, 0.092, 0.92, 8.6], "900 K": [0.0072, 0.072, 0.71, 6.6]}, "conductivity_over_relaxation_time_by_axis_1e18_per_ohm_m_s": {"a": {"300 K": [0.0057, 0.057, 0.57, 5.4], "600 K": [0.0047, 0.047, 0.46, 4.3], "900 K": [0.0036, 0.036, 0.35, 3.2]}, "c": {"300 K": [0.022, 0.22, 2.2, 21], "600 K": [0.018, 0.18, 1.8, 17], "900 K": [0.015, 0.14, 1.4, 13]}}, "fermi_level_below_the_valence_band_top_eV": {"300 K": [-0.16, -0.1, -0.04, 0.03], "600 K": [-0.37, -0.25, -0.13, 0.0], "900 K": [-0.6, -0.42, -0.24, -0.05]}, "conductivity_mass_in_electron_masses": {"300 K": [2.5, 2.5, 2.5, 2.7], "600 K": [3.0, 3.0, 3.1, 3.3], "900 K": [3.9, 3.9, 3.9, 4.2]}, "seebeck_mass_in_electron_masses": {"300 K": [6.3, 6.3, 6.2, 5.3], "600 K": [4.5, 4.5, 4.4, 3.9], "900 K": [3.5, 3.5, 3.5, 3.2]}, "highest_power_factor_over_relaxation_time_1e10_W_per_m_K2_s": {"300 K": 21, "600 K": 27, "900 K": 26}, "doping_at_that_power_factor_per_cm3": {"300 K": 6e+20, "600 K": 9e+20, "900 K": 1e+21}, "seebeck_coefficient_at_that_power_factor_microvolt_per_K": {"300 K": 178, "600 K": 191, "900 K": 198}, "gap_of_these_bands_eV": 3.6}, "structure": {"cell": {"a": 7.294, "c": 7.094}, "sites": [["Pb", "3a", 0, 0, 0], ["Pt", "3b", 0, 0, 0.5], ["F", "18h", 0.1184, 0.8816, 0.6743]], "relaxed_in": "r²SCAN", "starting_structure": "a calculated one from the Materials Project"}, "ground_state": {"method": "r²SCAN", "program": "dft", "energy_above_hull_meV_per_atom": 9, "magnetic_order": "none"}, "notes_on_the_results": {"notes": ["The bands are r²SCAN's, corrected by a fit to HSE06's own levels at 51 k-points. Near the edges the fit misses a point that is left out of it by about 1 meV, on average.", "The bands have a gap of 3.60 eV, against a gap of 2.12 eV in r²SCAN with spin–orbit coupling.", "Within 0.3 eV of their top, the valence bands have maxima at the zone-boundary point k = (0.5, 0.5, 0) (one valley). Here k is in the reciprocal axes of the conventional cell. Valleys with a barrier of under 15 meV between them count as one.", "The highest power factor is sought among the dopings of 10¹⁷ to 10²¹ per cm³ that give the coefficient the carriers' own sign, and leave the Fermi level within 0.5 eV of the gap. At 900 K it is still rising at one of those limits.", "The remaining notes are on the crystal's structure and ground state.", "The crystal lies 9 meV per atom above another structure of this formula, one from our own calculations in space group R-3."]}, "run_times": {"this_property": ["r²SCAN+SOC single point with band energies, 2 runs (8 atoms, 100 k-points): 9 s (bands at 47 k-points) and 12 s (bands at 130 k-points) on 16 vCPUs (AMD EPYC).", "r²SCAN+SOC single point with band energies, 3 runs (8 atoms, 100 k-points): from 19 s (bands at 3 k-points) to 27 s (bands at 12 k-points) on 4 vCPUs (Intel Xeon), summing to 70 s.", "Gaussian-process model of a hybrid's correction to the bands, 3 runs: 1 to 2 s each on 4 vCPUs (AMD EPYC), summing to 4 s.", "HSE06+SOC single point with band energies, 2 runs (8 atoms, 54 k-points, light settings): 59 s (bands at 22 k-points) and 60 s (bands at 17 k-points) on 16 vCPUs (AMD EPYC).", "BoltzTraP2, band interpolation and Boltzmann transport (8 atoms, 5 bands, 140 irreducible k-points): 6 s on 4 vCPUs (AMD EPYC).", "BoltzTraP2, band interpolation and search for valleys (8 atoms, 5 bands, 140 irreducible k-points): 3 s on 4 vCPUs (AMD EPYC).", "Together these used 43 vCPU-minutes."]}}